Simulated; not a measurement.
{"formula": "Nb6FeAl2", "space_group": "P-62m", "property": "magnetic ground state among collinear orders", "method": {"name": "r²SCAN", "program": "dft", "known_error": "On metals of V to Ni other than oxides and halides in our tests, it told rightly whether a magnet has a net moment or is an antiferromagnet in 82 of 96, made strong magnets' net moments 14% too large on average, and gave moments to 13 of 22 that have no magnetic order. Its competing phases and elements may have used any of our builds. Put on one zero, their energies agreed within 0.13 meV per atom in nine of ten, but about one magnetic run in fifty ended in another state."}, "notes": ["The moments are spins alone, and a site's is that within a sphere whose radius is about 0.4 of its atom's shortest bond.", "A label such as Nb1 counts that element's sites, in the structure's order.", "The polarisation is averaged over about 0.1 eV.", "Moments that are too large can reverse the polarisation's sign, as they do in iron.", "r²SCAN puts the magnetic metals Cr, Fe and Co too low in energy beside many of their compounds, so one that has been made can seem unstable, most of all where that element is among its competing phases.", "In our tests r²SCAN made most magnetic metals' net moments too large, a few by over half. A weak moment can be several times too large, and even a large one may not be real."], "caution": "Some of these results are doubtful; see the notes after them.", "values": {"magnetic_order": "ferromagnetic", "kind_of_order_is_decided_in_this_method": true, "net_moment_μB_per_formula_unit": 0.42, "magnetisation_T": 0.032, "site_moments_μB": {"Nb1": 0.05, "Nb2": -0.13, "Fe": 0.93}, "spin_polarisation_at_fermi_level_percent": 4, "list_of_orders": [{"order": "parallel spins", "energy_meV_per_magnetic_atom": 0}, {"order": "spins opposed in 2/3 of the Fe–Fe pairs at 7.29 Å", "energy_meV_per_magnetic_atom": 6.1}, {"order": "no moments", "energy_meV_per_magnetic_atom": 14.6}]}, "structure": {"cell": {"a": 7.291, "c": 3.304}, "sites": [["Nb", "3f", 0.41, 0, 0], ["Nb", "3g", 0.7471, 0, 0.5], ["Fe", "1a", 0, 0, 0], ["Al", "2d", "1/3", "2/3", 0.5]], "relaxed_in": "r²SCAN", "starting_structure": "a calculated one from the Alexandria database"}, "ground_state": {"method": "r²SCAN", "program": "dft", "energy_above_hull_meV_per_atom": 104}, "notes_on_the_results": {"notes": ["By their coarse meshes of k-points, the list's energies can be several meV off.", "This is the lowest state found from 12 collinear starts. The list's distances and energies, per Fe, are from rougher runs with fewer k-points, on the structure relaxed from parallel spins. With the full k-points, and relaxed only where that promised a gain, the best other state lies 7.8 meV per Fe higher."]}}